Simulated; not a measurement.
{"formula": "Rh4Sn3Bi", "space_group": "Pm", "property": "optical response and colour of a metal", "method": {"name": "r²SCAN", "program": "dft", "known_error": "In our tests on 21 metals, its reflectance near 633 nm missed the measured one by 4 percentage points in the median, but by 19 to 28 in copper, TiN and AuAl₂, and in an earlier test by 38 in VN."}, "notes": ["The spectrum is that of independent particles, without local fields or spin–orbit coupling. The free electrons' damping isn't calculated, but taken as 0.1 eV. The transitions between bands are smeared by 0.1 eV, and their lifetimes, which would smooth peaks and dips, are left out.", "A reflectance is a flat surface's at normal incidence, and the colour is that of its mirror reflection in daylight. They and ε are means over polarisations. The film is free-standing and has that mean ε, and the sunlight is AM1.5G. The sphere is far smaller than the wavelength, and a value for a range is a mean over photon energy.", "The lowest plasmon is taken as the first energy at which ε₁ rises through zero with an ε₂ under 2, or under 5 if that zero is sharp. The strongest peak of energy loss can lie far higher. Over 8 eV ε₁ often grazes zero, so the plasmon can be many eV wide, and another zero could have counted. Its energy hasn't been tested against measurement."], "structure": {"cell": {"a": 5.819, "b": 3.963, "c": 6.655, "beta": 90.11}, "sites": [["Rh", "1a", 0, 0, 0], ["Rh", "1a", 0.492, 0, 0.9294], ["Rh", "1b", 0.0092, 0.5, 0.44], ["Rh", "1b", 0.5071, 0.5, 0.507], ["Sn", "1a", 0.2885, 0, 0.3121], ["Sn", "1a", 0.794, 0, 0.6311], ["Sn", "1b", 0.2087, 0.5, 0.8051], ["Bi", "1b", 0.709, 0.5, 0.1316]], "relaxed_in": "r²SCAN", "starting_structure": "a guess, made by putting other elements into another crystal's structure, and relaxing or resizing it with learned potentials"}, "values": {"unscreened_plasma_energy_of_free_electrons_eV": 4.62, "least_unscreened_plasma_energy_over_polarisations_eV": 2.84, "polarisation_of_plasmon_and_onset": "in the direction in which the crystal conducts best", "lowest_plasmon_eV": 15.43, "interband_onset_eV": null, "reflectance_percent": {"450 nm": 46, "550 nm": 52, "633 nm": 56, "650 nm": 57}, "permittivity_at_633_nm": {"ε1": -1.3, "ε2": 17}, "interband_ε2": {"0.5 eV": 18, "0.75 eV": 20, "1 eV": 36, "1.25 eV": 26, "1.5 eV": 23, "2 eV": 16, "3 eV": 13, "5 eV": 10}, "plasmonic_quality_−ε1/ε2_at_633_nm": 0.08, "colour_CIELAB": {"L*": 78, "a*": 0, "b*": 6, "C*": 6}, "sunlight_absorbed_by_an_opaque_piece_percent": 44, "daylight_through_a_10_nm_film_percent": 29, "width_of_hyperbolic_range_eV": 0.0, "absorption_of_a_small_sphere_in_water_um2_per_um3": {"400 to 700 nm": 16, "700 to 1350 nm": 4.4}, "mean_interband_ε2_from_800_to_2500_nm": 25}, "ground_state": {"method": "r²SCAN", "program": "dft", "energy_above_hull_meV_per_atom": 2, "magnetic_order": "none"}, "notes_on_the_results": {"notes": ["The free electrons' plasma energy is 4.62 eV (5.7 along b, 4.8 along c and 2.8 along a). The plasmon is given for light polarised in the direction in which the crystal conducts best. That polarisation's ε₁ first rises through zero at 0.80 eV, but with an ε₂ of 42 that is too damped to count as a plasmon. The lowest zero that is sharp, or has little loss, is the plasmon at 15.43 eV.", "Up to 8 eV, the mean ε₂ of the transitions between bands has a local peak of 36 at 1.0 eV. For light polarised in the direction in which the crystal conducts best, the ε₂ of the transitions between bands is already over 1 at 0.3 eV, the lowest energy that is looked at, so no onset is given. A clear window, in which it stays under 1 just above the plasmon, is looked for only where the plasmon lies under 5 eV.", "At 633 nm, by axis, ε is −8.7 + 15i along b, −7.2 + 23i along c and 12 + 14i along a. Depending on the polarisation, the reflectance runs from 43 to 63%, a contrast of 20 points.", "The absorption of a small sphere of it in water has no strong, clear peak between 0.5 and 5 eV, but rises to 50 μm² per μm³ by 5 eV. The sphere's plasmon needs ε₁ near −3.5 and a small ε₂.", "From 0.98 eV to 3.20 eV, ε₁ is negative for one polarisation and positive for another, and that is the widest of several such stretches. But to count as hyperbolic it has to be larger in size than ε₂ in both, and no such range is 0.05 eV wide. Within that stretch it comes nearest at 1.48 eV, where ε is −18 + 25i along b and 12 + 15i along a."]}, "run_times": {"this_property": ["r²SCAN single point with independent-particle optics (8 atoms, 400 k-points, 200-point k-mesh for the optics, 129 bands, k·p interpolation between the k-points): 2.0 min on 4 vCPUs (AMD EPYC)."]}}